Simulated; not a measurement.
{"formula": "Ca3Ga2N4", "space_group": "C2/c", "property": "point defect", "of": {"defect": "Mg on Ga's site"}, "method": {"name": "r²SCAN supercell at one k-point, searched from several starting structures in PBEsol, relaxed in VASP, given its energies by single points in our DFT code, corrected for its size, and set against HSE06's band edges", "program": "VASP 6.6.1 for the supercells' structures, with our DFT code for their energies, our DFT code for the band edges and the permittivity, and pydefect 0.10.1 for the correction", "known_error": "Twenty-four acceptors' levels were 0.26 eV from measured ones on average, and mostly too deep, and localised holes were up to 0.8 eV too deep; formation energies were 0.5 eV off for Schottky and Frenkel pairs, nearly all in halides, and a like calculation of neutral oxygen vacancies was 0.8 eV off. All those tests but the oxygen vacancies' had VASP's energies for the supercells, and not our DFT code's. The cells weren't relaxed again in our DFT code, which would usually change the energies only slightly."}, "notes": ["Charges from +1 to −1 were calculated, in a supercell of 72 atoms whose images lie 10.0 Å apart. There, at one mean-value k-point, away from Γ, VASP relaxed seven defect structures with PBEsol, and then, with r²SCAN, the best at each charge that the defect held. A relaxation stops, often at its first step in the second functional, once it is predicted to gain under 4 meV more in the first or 8 meV in the second, and that gain is counted. One that runs out of steps may have up to 50 meV left. The size correction (after Kumagai and Oba) uses a static permittivity of 16 to 23 by axis.", "The remaining notes are on the crystal's structure and ground state.", "The gap in r²SCAN is typically 20 to 30% too narrow, by our tests."], "caution": "Some of these results are doubtful; see the notes after them.", "values": {"host_band_gap_eV": 3.18, "stable_charges": null, "transition_levels": [{"charges": "0/-1", "above_valence_band_eV": null, "below_conduction_band_eV": null}], "formation_energy_with_fermi_level_at_valence_band_top_eV": {"0": 1.51, "-1": 1.84}, "formation_energy_with_fermi_level_in_mid_gap_eV": 0.25, "growth_for_these_energies": {"favours_the_defect": "most", "chemical_potentials_from_elements_at_0_K_eV": {"Mg": -0.91, "Ga": -0.6}, "in_equilibrium_with": ["N₂ gas at 1000 K and 1 bar", "solid Ca₃GaN₃ from the Materials Project", "solid CaMg₂N₂ from the Materials Project"]}, "unpaired_electrons": {"0": 1, "-1": 0}}, "structure": {"cell": {"a": 10.628, "b": 8.321, "c": 5.553, "beta": 91.19}, "sites": [["Ca", "4e", 0, 0.1016, 0.25], ["Ca", "8f", 0.1163, 0.3647, 0.5449], ["Ga", "8f", 0.203, 0.1192, 0.9054], ["N", "8f", 0.1178, 0.325, 0.0185], ["N", "8f", 0.158, 0.0812, 0.568]], "relaxed_in": "r²SCAN", "starting_structure": "a measured one from the Crystallography Open Database"}, "ground_state": {"method": "r²SCAN", "program": "our DFT code", "energy_above_hull_meV_per_atom": 0, "magnetic_order": "none"}, "notes_on_the_results": {"notes": ["Aligned by the mean electrostatic potential, HSE06's valence-band top lies 0.49 eV below r²SCAN's, and its conduction-band bottom 0.14 eV above r²SCAN's, whose gap is 2.55 eV with the supercell's settings. Unless it is said below, a deep level stays put while those edges move, so its depth changes by that edge's shift.", "The formation energies and levels are from single points in our DFT code with r²SCAN, at the same k-point, on the structures that VASP relaxed: the perfect cell's and the defect's at charges of +1 and −1, and also as the trapped hole distorts it. The elements' energies are our DFT code's too, as the chemical potentials are. The structures, the spins, the orbitals that decide which states count and the relaxation that follows a capture are VASP's. So are r²SCAN's own gap and band edges above.", "At the level (0/−1) the hole is localised on and around one N (one with 4 Ca, 1 Ga and 1 Mg neighbours), though it is at the point of spreading. Its energy is taken from the orbital that it empties, in the distorted cell with that orbital filled, since r²SCAN would spread it out, and moves with the valence-band top from r²SCAN to HSE06. In our tests holes that spread this far over their neighbours came out 0.2 to 0.3 eV too deep in a cell of the usual size. So this acceptor may really be shallow. It isn't known whether the defect can turn positive, since no starting structure put a second hole into the first one's distortion.", "At a charge of −1, it has 4 N at 2.04 to 2.14 Å, where Ga had 4 N at 1.95 to 2.04 Å. At a charge of 0 the defect has the localised hole. 32% of its orbital is on one N, with 22% in all on two more N nearby. The first N's bond to Ga, of 1.93 Å, hardly changes, its bond to Mg, of 2.04 Å, lengthens by 0.04 Å, and its 4 bonds to Ca, of 2.37 to 2.50 Å, lengthen by between 0.03 and 0.07 Å.", "N₂ is taken as no richer than at 1000 K and 1 bar, and all else is at 0 K. With the Fermi level less than 1.34 eV below the conduction-band bottom its energy is below zero, so it would form until it had pushed the Fermi level back.", "Only the nearest neighbours are listed, so longer bonds may be left out. HSE06 often makes so wide a gap too narrow, by a few tenths of an eV or, in the widest, by over 2 eV, so levels may lie further from one edge or both than is given, and one just inside the true gap may be missed. The edges' error also passes into the formation energies of charged states, and of those with a shallow or localised carrier.", "With two or more holes, this defect may have a lower structure than the search found, since the atoms around it can then bond or move in more ways than were tried. So the values that this is likeliest to change aren't given, and the others are for the structures that were found."]}, "run_times": {"this_property": ["Our DFT code, r²SCAN single point, 5 runs: from 9 s (18 atoms, 36 k-points) to 25 s (72 atoms, 1 k-point, charged cell) on 4 vCPUs, summing to 1.7 min.", "Our DFT code, HSE06 single point (18 atoms, 36 k-points): 60 s on 16 vCPUs (AMD EPYC).", "Our DFT code, r²SCAN single point with band energies, 2 runs (18 atoms, 90 k-points): 18 s (bands at 4 k-points) and 18 s (bands at 14 k-points) on 4 vCPUs.", "Our DFT code, r²SCAN DFPT Γ-point phonons, permittivity and Born charges with their ground state (18 atoms, 72 k-points, further k-points of its own for the field's response): 47 s on 16 vCPUs (AMD EPYC).", "pydefect, finite-size charge corrections, 12 runs: 2 to 3 s each on 4 vCPUs, summing to 31 s.", "Its runs, timed or not, include those on the perfect crystal, and any on an element, but not those behind its hull of competing phases."]}}